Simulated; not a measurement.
{"formula": "Rb3PbCe2S6", "space_group": "C2/m", "property": "orbital make-up of the electronic states", "method": {"name": "r²SCAN+rVV10, with Löwdin's projections of the states", "program": "our DFT code", "known_error": "In our tests on 61 crystals, our DFT code and VASP agreed within 0.05 eV on a centre and 1 point on a share nine times in ten, but another choice of orbitals often changes a share by 10 to 60% of itself, and typically moves a centre by 0.1 eV, or by 0.3 for an early metal's d and 0.7 for a metal's p."}, "notes": ["Our DFT code projects the states on free atoms' orbitals, made orthogonal by Löwdin's method, and our own script averages over energy, so counts and shares are approximate.", "A shell's centre is the mean energy of the middle 80% of its filled states, over all its element's atoms, and its marks are the means around their 10% and 90% points. Its count includes its share of the bonds, so a formally empty shell has one too.", "Energies are from the Fermi level, and states are counted down to −12 eV, or −17 for Rb 4p, Pb 6s, Pb 6p, Ce 5d and S 3p. A shell may have gaps between its marks, so its centre is a mean and needn't be a level. Weight in a distant band can pull a mark far out, and the centre too.", "Densities of states are of both spins, and are converged to about 5%, except beside narrow peaks and in dips. Those at the Fermi level are averaged over about 0.1 eV, so beside a steep edge they take in its tail.", "The empty d shell of Rb isn't projected on, though those of Ca, Sr and Ba are. So the other atoms' figures take in part of that weight, and can read up to about a fifth higher than they would beside one of those three.", "Most metals' empty p shells aren't projected on, so their neighbours' counts and shares take in part of that weight.", "The d shell of Ce is wide enough to take in part of the neighbours' states, so its weight in the filled states and at the Fermi level can be too high.", "These states are calculated without spin–orbit coupling, which would split Ce 4f, Pb 6p and Rb 4p.", "The remaining notes are on the crystal's structure and ground state.", "r²SCAN leaves the 4f electron of trivalent Ce at the Fermi level, which can make an insulator a metal. A partly filled 4f shell has several states in r²SCAN, and a calculation can end in one that is up to 0.1 eV per atom above the lowest.", "r²SCAN+rVV10 can give a metal moments that are too large, or that the real one lacks, and can choose the wrong order."], "caution": "The crystal's structure or ground state is in some doubt; see the notes after the results.", "values": {"filled_shells": {"Rb 4p": {"electrons_per_atom": 6.0, "centre_eV": -11.11, "lower_mark_eV": -11.7, "upper_mark_eV": -10.9}, "Pb 6s": {"electrons_per_atom": 1.9, "centre_eV": -6.97, "lower_mark_eV": -9.3, "upper_mark_eV": -1.1}, "Pb 6p": {"electrons_per_atom": 1.5, "centre_eV": null, "lower_mark_eV": null, "upper_mark_eV": -2.4}, "Ce 5d": {"electrons_per_atom": 1.9, "centre_eV": null, "lower_mark_eV": null, "upper_mark_eV": -1.8}, "Ce 4f": {"electrons_per_atom": 1.1, "centre_eV": -0.87, "lower_mark_eV": -2.2, "upper_mark_eV": 0.0}, "S 3p": {"electrons_per_atom": 4.8, "centre_eV": -2.31, "lower_mark_eV": -3.3, "upper_mark_eV": -1.5}}, "states_at_the_fermi_level_per_eV_per_atom": 0.9, "mean_states_per_eV_per_atom_in_ranges_from_the_fermi_level": {"−1.5 to 0 eV": 0.21, "−0.3 to 0 eV": 0.28, "0 to 0.3 eV": 0.28, "0 to 1.5 eV": 1.36}, "shares_at_the_fermi_level_percent": {"Ce 4f": 100}, "states_at_the_fermi_level_per_eV_per_atom_of_its_element": {"Pb 6s": 0.0, "Pb 6p": 0.005, "Ce 5d": 0.003, "Ce 4f": 5.37, "S 3p": 0.004}}, "structure": {"cell": {"a": 7.307, "b": 12.638, "c": 7.937, "beta": 107.8}, "sites": [["Rb", "2a", 0, 0, 0], ["Rb", "4g", 0, 0.3409, 0], ["Pb", "2d", 0, 0.5, 0.5], ["Ce", "4h", 0, 0.1673, 0.5], ["S", "4i", 0.2133, 0, 0.6971], ["S", "8j", 0.2433, 0.3236, 0.7002]], "relaxed_in": "r²SCAN+rVV10", "starting_structure": "a calculated one from the Alexandria database"}, "ground_state": {"method": "r²SCAN+rVV10", "program": "our DFT code", "energy_above_hull_meV_per_atom": 0, "magnetic_order": "antiferromagnetic", "kind_of_order_is_decided_in_this_method": false}, "notes_on_the_results": {"notes": ["Part of Pb 6p lies far down, among the s bands, which pull its lower mark down to −12.0 eV, and can pull its centre too, which comes out at −4.03 eV, so neither is given as a value.", "Part of Ce 5d lies far down, among the s bands, which pull its lower mark down to −12.1 eV, and can pull its centre too, which comes out at −3.88 eV, so neither is given as a value.", "Within 1.5 eV of the Fermi level the density of states, per eV and atom and averaged over about 0.1 eV, is highest (4.84) at +1.20 eV. It stays above half of that from +1.07 to +1.33 eV. Unaveraged, it is under 0.002, as in a gap or a very light band, from about −0.88 to −0.08 eV.", "The remaining notes are on the crystal's structure and ground state.", "The magnetic order is undecided, since the states that were compared may fill their orbitals differently.", "The ground state's Fermi level lies less than 0.1 eV above a gap of about 0.9 eV, with 2 electrons between them for every 24 atoms, and less than 0.1 eV below a gap of about 0.6 eV, with 2 holes between them for every 24 atoms."]}, "run_times": {"this_property": ["Our DFT code, r²SCAN+rVV10 single point with density of states (24 atoms, 100 k-points, 480-point k-mesh for the density of states, spin-polarised): 20 min on 16 vCPUs (Intel Xeon)."]}}